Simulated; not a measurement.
{"formula": "MgCdTe2", "space_group": "Cm", "property": "surface energy and band edges", "of": {"face": "(0 1 0)", "termination": "MgCdTe2, with MgCdTe2 at 2.29 Å beneath it as cut"}, "method": {"name": "r²SCAN+rVV10 on a slab, with HSE06 for the band edges that are marked so", "program": "dft", "known_error": "In our tests on ten faces, ionisation energies were on average 0.4 eV off in HSE06 and 0.8 in r²SCAN, and up to 1.1 and 1.7 too low (MgO), and seven faces' affinities 0.3 and 0.4 eV off on average, and up to 0.9 and 1.2; the surface energy is untested."}, "notes": ["The cut breaks 3.4 Cd–Te (2.82 to 2.83 Å) and 3.4 Mg–Te (2.78 to 2.79 Å) bonds per nm², for the two new faces together.", "The slab is bare and stoichiometric. A learned potential (PET-OMat) chose its cut and starting positions, from which r²SCAN+rVV10 relaxed it, with its middle held. A reconstruction may have been missed.", "The remaining notes are on the crystal's structure and ground state.", "The gap in r²SCAN+rVV10 is typically 20 to 30% too narrow, by our tests.", "With spin–orbit coupling a gap in r²SCAN+rVV10 is usually too narrow, so it needn't be nearer the real one than the gap without."], "values": {"surface_energy_J_per_m2": 0.42, "ionisation_energy_eV": 5.83, "electron_affinity_eV": 3.79, "ionisation_energy_hse06_eV": 6.06, "electron_affinity_hse06_eV": 3.67, "gap_at_face_eV": 2.05, "tensile_surface_stress_averaged_over_directions_N_per_m": 0.2, "outer_atoms_move_out_from_slab_middle_A": {"Te": 0.22, "Mg": -0.53, "Cd": -0.59}}, "structure": {"cell": {"a": 15.197, "b": 4.586, "c": 7.92, "beta": 100.07}, "sites": [["Mg", "2a", 0, 0, 0], ["Mg", "2a", 0.2507, 0, 0.7508], ["Cd", "2a", 0.5011, 0, 0.5003], ["Cd", "2a", 0.7504, 0, 0.2471], ["Te", "2a", 0.065, 0, 0.6922], ["Te", "2a", 0.3123, 0, 0.4398], ["Te", "2a", 0.5613, 0, 0.1826], ["Te", "2a", 0.814, 0, 0.9322]], "relaxed_in": "r²SCAN+rVV10", "starting_structure": "a calculated one from the Alexandria database", "slab": {"atoms": 64, "thickness_A": 18.3, "surface_cell": {"a": 7.92, "b": 15.2, "gamma": 100.1}}}, "ground_state": {"method": "r²SCAN+rVV10", "program": "dft", "energy_above_hull_meV_per_atom": 2, "magnetic_order": "none"}, "notes_on_the_results": {"notes": ["The values leave out spin–orbit coupling, which takes the crystal's gap from 2.05 to 1.80 eV, and can move both band edges."]}, "run_times": {"this_property": ["The learned potential PET-OMat, first guess at the structure, which DFT may not use (8 atoms): 11 s on 4 vCPUs (AMD EPYC).", "The learned potential PET-OMat, screening and relaxations of candidate slabs, 5 runs (at most 128 atoms): from 26 s (1 face) to 2.9 min (16 faces) on 16 vCPUs (Intel Xeon), summing to 5.5 min.", "r²SCAN+rVV10 relaxation in a fixed cell, 6 runs (cell with vacuum): from 39 s (40 atoms, 4 k-points, 4 steps) to 1.7 min (64 atoms, 6 k-points, 5 steps) on 16 vCPUs (AMD EPYC), summing to 7.0 min.", "r²SCAN+rVV10 single point, 25 runs: from 12 s (16 atoms, 36 k-points) to 3.1 min (48 atoms, 42 k-points, cell with vacuum) on 16 vCPUs (AMD EPYC), summing to 27 min.", "r²SCAN+rVV10 single point, 5 runs: from 15 s (8 atoms, 55 k-points) to 41 s (40 atoms, 2 k-points, cell with vacuum) on 4 vCPUs (AMD EPYC), summing to 1.9 min.", "r²SCAN+rVV10 single point with band energies, 3 runs (64 atoms, cell with vacuum): from 2.2 min (5 k-points, bands at 13 k-points) to 3.6 min (6 k-points, bands at 17 k-points) on 16 vCPUs (AMD EPYC), summing to 9.0 min.", "r²SCAN+rVV10 single point with band energies, 2 runs (8 atoms, 36 k-points, bands at 1 k-point): 11 s each on 4 vCPUs (AMD EPYC).", "HSE06 single point with band energies (8 atoms, 36 k-points, bands at 1 k-point): 15 s on 16 vCPUs (AMD EPYC).", "HSE06 single point, 3 runs (40 atoms, cell with vacuum): from 67 s (2 k-points) to 2.3 min (3 k-points) on 16 vCPUs (AMD EPYC), summing to 4.7 min.", "Together these used 14 vCPU-hours.", "These runs were for 8 cuts of its faces together."]}}